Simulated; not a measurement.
{"formula": "Gd3AlO6", "space_group": "Cmc2_1", "property": "Raman spectrum", "method": {"name": "harmonic modes at Γ, from force constants by displacements in r²SCAN, and Born charges and Raman tensors by perturbation theory in PBEsol, with Placzek's formula for a powder's areas at 532 nm and 300 K, off resonance", "program": "The DFT code, with our own scripts for the modes, their symmetries and their areas", "known_error": "In our tests on 11 magnets with a gap, ten of them with a U, half of 62 measured Raman lines were met within 1.2%, and nine in ten within 3.8%."}, "notes": ["Strongest means of largest area. Widths aren't calculated, and a narrow line may stand taller.", "At third order the DFT code takes a magnet only in a GGA without a U, whose gap is usually far too narrow, and the response may then be several times too large. So the lines' areas, the permittivity and any longitudinal frequency are unsettled, and nothing that rests on them counts as a value.", "Only a few kinds of bond are examined in naming a mode's motion, so it may also stretch others.", "Scattering by magnons is left out.", "The remaining notes are on the crystal's structure and ground state.", "The gap in r²SCAN is typically 20 to 30% too narrow, by our tests.", "r²SCAN can choose the wrong magnetic order, or give one to a crystal that really has none."], "caution": "Some of these results are doubtful; see the notes after them.", "values": {"lines_allowed_by_symmetry": 57, "strongest_line_cm-1": null, "strongest_line_percent_of_area": null, "strongest_line_efficiency_1e-9_per_cm_per_sr": null, "total_efficiency_1e-9_per_cm_per_sr": null, "lines": [{"frequency_cm-1": 73, "symmetry": "A2", "area_percent_of_strongest": null, "kinetic_energy_and_motion": "Gd 91%"}, {"frequency_cm-1": 98, "symmetry": "B1", "area_percent_of_strongest": null, "kinetic_energy_and_motion": "Gd 97%"}, {"frequency_cm-1": 107, "symmetry": "B1", "area_percent_of_strongest": null, "kinetic_energy_and_motion": "Gd 95%"}, {"frequency_cm-1": 110, "symmetry": "A1", "area_percent_of_strongest": null, "kinetic_energy_and_motion": "Gd 93%"}, {"frequency_cm-1": 111, "symmetry": "B2", "area_percent_of_strongest": null, "kinetic_energy_and_motion": "Gd 97%"}, {"frequency_cm-1": 115, "symmetry": "A2", "area_percent_of_strongest": null, "kinetic_energy_and_motion": "Gd 97%"}, {"frequency_cm-1": 127, "symmetry": "A1", "area_percent_of_strongest": null, "kinetic_energy_and_motion": "Gd 98%"}, {"frequency_cm-1": 132, "symmetry": "B2", "area_percent_of_strongest": null, "kinetic_energy_and_motion": "Gd 98%"}, {"frequency_cm-1": 133, "symmetry": "A2", "area_percent_of_strongest": null, "kinetic_energy_and_motion": "Gd 90%"}, {"frequency_cm-1": 144, "symmetry": "A1", "area_percent_of_strongest": null, "kinetic_energy_and_motion": "Gd 88%"}, {"frequency_cm-1": 147, "symmetry": "A2", "area_percent_of_strongest": null, "kinetic_energy_and_motion": "Gd 94%"}, {"frequency_cm-1": 175, "symmetry": "A1", "area_percent_of_strongest": null, "kinetic_energy_and_motion": "O 81%; stretches Gd–O"}, {"frequency_cm-1": 176, "symmetry": "B2", "area_percent_of_strongest": null, "kinetic_energy_and_motion": "Gd 83%"}, {"frequency_cm-1": 177, "symmetry": "B1", "area_percent_of_strongest": null, "kinetic_energy_and_motion": "Gd 53%, O 34%"}, {"frequency_cm-1": 184, "symmetry": "B2", "area_percent_of_strongest": null, "kinetic_energy_and_motion": "Gd 93%"}, {"frequency_cm-1": 204, "symmetry": "A2", "area_percent_of_strongest": null, "kinetic_energy_and_motion": "O 69%, Al 16%; stretches Gd–O"}, {"frequency_cm-1": 215, "symmetry": "A1", "area_percent_of_strongest": null, "kinetic_energy_and_motion": "Gd 83%"}, {"frequency_cm-1": 225, "symmetry": "B2", "area_percent_of_strongest": null, "kinetic_energy_and_motion": "O 52%, Gd 24%, Al 24%; shifts AlO₄ groups"}, {"frequency_cm-1": 225, "symmetry": "B1", "area_percent_of_strongest": null, "kinetic_energy_and_motion": "O 58%, Gd 34%; stretches Gd–O"}, {"frequency_cm-1": 236, "symmetry": "B1", "area_percent_of_strongest": null, "kinetic_energy_and_motion": "O 67%, Gd 30%"}, {"frequency_cm-1": 242, "symmetry": "A2", "area_percent_of_strongest": null, "kinetic_energy_and_motion": "O 85%; turns AlO₄ groups"}, {"frequency_cm-1": 244, "symmetry": "A1", "area_percent_of_strongest": null, "kinetic_energy_and_motion": "O 60%, Gd 21%, Al 19%"}, {"frequency_cm-1": 271, "symmetry": "A1", "area_percent_of_strongest": null, "kinetic_energy_and_motion": "O 72%, Al 15%; stretches Gd–O"}, {"frequency_cm-1": 278, "symmetry": "B2", "area_percent_of_strongest": null, "kinetic_energy_and_motion": "O 61%, Al 24%, Gd 15%; shifts AlO₄ groups"}, {"frequency_cm-1": 290, "symmetry": "A2", "area_percent_of_strongest": null, "kinetic_energy_and_motion": "O 87%; turns AlO₄ groups"}, {"frequency_cm-1": 311, "symmetry": "A1", "area_percent_of_strongest": null, "kinetic_energy_and_motion": "O 87%; stretches Gd–O"}, {"frequency_cm-1": 316, "symmetry": "B1", "area_percent_of_strongest": null, "kinetic_energy_and_motion": "O 97%; stretches Gd–O"}, {"frequency_cm-1": 322, "symmetry": "B2", "area_percent_of_strongest": null, "kinetic_energy_and_motion": "O 97%; turns AlO₄ groups"}, {"frequency_cm-1": 338, "symmetry": "B1", "area_percent_of_strongest": null, "kinetic_energy_and_motion": "O 98%; stretches Gd–O"}, {"frequency_cm-1": 341, "symmetry": "B1", "area_percent_of_strongest": null, "kinetic_energy_and_motion": "O 97%; stretches Gd–O"}, {"frequency_cm-1": 346, "symmetry": "B2", "area_percent_of_strongest": null, "kinetic_energy_and_motion": "O 95%; bends AlO₄ groups"}, {"frequency_cm-1": 348, "symmetry": "A1", "area_percent_of_strongest": null, "kinetic_energy_and_motion": "O 98%; stretches Gd–O"}, {"frequency_cm-1": 349, "symmetry": "A2", "area_percent_of_strongest": null, "kinetic_energy_and_motion": "O 97%; bends AlO₄ groups"}, {"frequency_cm-1": 358, "symmetry": "A2", "area_percent_of_strongest": null, "kinetic_energy_and_motion": "O 99%; stretches Gd–O"}, {"frequency_cm-1": 383, "symmetry": "A1", "area_percent_of_strongest": null, "kinetic_energy_and_motion": "O 88%; stretches Gd–O"}, {"frequency_cm-1": 389, "symmetry": "B2", "area_percent_of_strongest": null, "kinetic_energy_and_motion": "O 75%, Al 24%; bends AlO₄ groups"}, {"frequency_cm-1": 389, "symmetry": "B1", "area_percent_of_strongest": null, "kinetic_energy_and_motion": "O 78%, Al 20%; bends AlO₄ groups"}, {"frequency_cm-1": 398, "symmetry": "A2", "area_percent_of_strongest": null, "kinetic_energy_and_motion": "O 90%; stretches Gd–O"}, {"frequency_cm-1": 409, "symmetry": "A1", "area_percent_of_strongest": null, "kinetic_energy_and_motion": "O 90%; bends AlO₄ groups"}, {"frequency_cm-1": 410, "symmetry": "B1", "area_percent_of_strongest": null, "kinetic_energy_and_motion": "O 98%; stretches Gd–O"}, {"frequency_cm-1": 427, "symmetry": "B2", "area_percent_of_strongest": null, "kinetic_energy_and_motion": "O 98%; stretches Gd–O"}, {"frequency_cm-1": 445, "symmetry": "A2", "area_percent_of_strongest": null, "kinetic_energy_and_motion": "O 90%; bends AlO₄ groups"}, {"frequency_cm-1": 471, "symmetry": "A1", "area_percent_of_strongest": null, "kinetic_energy_and_motion": "O 74%, Al 26%; bends AlO₄ groups"}, {"frequency_cm-1": 484, "symmetry": "B2", "area_percent_of_strongest": null, "kinetic_energy_and_motion": "O 82%, Al 16%; bends AlO₄ groups"}, {"frequency_cm-1": 527, "symmetry": "B1", "area_percent_of_strongest": null, "kinetic_energy_and_motion": "O 83%; bends AlO₄ groups"}, {"frequency_cm-1": 532, "symmetry": "B2", "area_percent_of_strongest": null, "kinetic_energy_and_motion": "O 95%; stretches Gd–O"}, {"frequency_cm-1": 560, "symmetry": "A1", "area_percent_of_strongest": null, "kinetic_energy_and_motion": "O 98%; stretches Gd–O"}, {"frequency_cm-1": 570, "symmetry": "A2", "area_percent_of_strongest": null, "kinetic_energy_and_motion": "O 98%; stretches Gd–O"}, {"frequency_cm-1": 605, "symmetry": "B2", "area_percent_of_strongest": null, "kinetic_energy_and_motion": "O 92%; stretches Gd–O"}, {"frequency_cm-1": 664, "symmetry": "A1", "area_percent_of_strongest": null, "kinetic_energy_and_motion": "O 94%; stretches Al–O"}, {"frequency_cm-1": 666, "symmetry": "B2", "area_percent_of_strongest": null, "kinetic_energy_and_motion": "O 79%, Al 21%; stretches Al–O"}, {"frequency_cm-1": 669, "symmetry": "B1", "area_percent_of_strongest": null, "kinetic_energy_and_motion": "O 67%, Al 33%; stretches Al–O antisymmetrically"}, {"frequency_cm-1": 681, "symmetry": "B2", "area_percent_of_strongest": null, "kinetic_energy_and_motion": "O 75%, Al 25%; stretches Al–O"}, {"frequency_cm-1": 692, "symmetry": "A1", "area_percent_of_strongest": null, "kinetic_energy_and_motion": "O 59%, Al 40%; stretches Al–O antisymmetrically"}, {"frequency_cm-1": 703, "symmetry": "A2", "area_percent_of_strongest": null, "kinetic_energy_and_motion": "O 61%, Al 38%; stretches Al–O antisymmetrically"}, {"frequency_cm-1": 724, "symmetry": "A1", "area_percent_of_strongest": null, "kinetic_energy_and_motion": "O 57%, Al 43%; stretches Al–O antisymmetrically"}, {"frequency_cm-1": 744, "symmetry": "B2", "area_percent_of_strongest": null, "kinetic_energy_and_motion": "O 63%, Al 37%; stretches Al–O antisymmetrically"}], "optical_modes_by_where_symmetry_allows_them": {"Raman": "13A2", "Raman and infrared": "16A1 + 12B1 + 16B2"}, "mean_electronic_permittivity_in_PBEsol": null}, "structure": {"cell": {"a": 8.952, "b": 11.218, "c": 5.43}, "sites": [["Gd", "4a", 0, 0.1042, 0], ["Gd", "8b", 0.1923, 0.3938, 0.0432], ["Al", "4a", 0, 0.3062, 0.5801], ["O", "4a", 0, 0.2862, 0.2572], ["O", "4a", 0, 0.454, 0.7], ["O", "8b", 0.1518, 0.2393, 0.7399], ["O", "8b", 0.16, 0.0143, 0.2737]], "relaxed_in": "r²SCAN", "starting_structure": "a calculated one from the Open Quantum Materials Database"}, "ground_state": {"method": "r²SCAN", "program": "dft", "energy_above_hull_meV_per_atom": 12, "magnetic_order": "ferrimagnetic", "kind_of_order_is_decided_in_this_method": false}, "notes_on_the_results": {"notes": ["By the unsettled areas, the line of largest area, at 427 cm⁻¹ and of symmetry B2, has an efficiency of 50.6 × 10⁻⁹ per cm and steradian, and 14% of the area of all the transverse lines. Together, they have 366 × 10⁻⁹ per cm and steradian.", "The line at 570 cm⁻¹ is 81% as strong as the strongest, so a small error could make them change places.", "In the vibration at 427 cm⁻¹, with the largest move of an atom taken as 0.1 Å, the first-order changes of length include −0.07 to +0.07 Å for Gd–O (2.23 to 2.63 Å long, and changing most at 2.31).", "For the three strongest lines by the unsettled areas, the sites with at least 15% of the kinetic energy are: O4 (95%) in the B2 line at 427 cm⁻¹; O4 (93%) in the A2 line at 570 cm⁻¹; O4 (57%) and O3 (31%) in the B1 line at 410 cm⁻¹. An element's sites are numbered in the structure's order.", "Polar modes are given at their transverse frequencies, with only the Raman area that is scattered within about 15 cm⁻¹ of those. Their longitudinal and oblique waves scatter at other frequencies, up to 776 cm⁻¹, and are left out of the lines, the total and the shares.", "A separate calculation of its harmonic spectrum, by frozen waves, found no imaginary mode at its own wavevectors.", "The remaining notes are on the crystal's structure and ground state.", "The magnetic order is undecided, since the lowest states are too close to rank with confidence.", "The gap depends on the order: in r²SCAN and on the same k-points, another state, with opposed spins and no net moment, has a gap that is 0.08 eV wider."]}, "run_times": {"this_property": ["r²SCAN finite-difference Γ-point phonons with their ground state (20 atoms, 48 k-points, spin-polarised): 9.1 min on 16 vCPUs (AMD EPYC).", "PBEsol single point (20 atoms, 48 k-points, spin-polarised): 23 s on 4 vCPUs (AMD EPYC).", "PBEsol single point (20 atoms, 180 k-points, spin-polarised): 16 s on 16 vCPUs (AMD EPYC).", "PBEsol DFPT Raman tensors and χ⁽²⁾ with their ground state (20 atoms, 3×3×3 k-mesh, 96-point k-mesh for the field's response in a reduced basis, spin-polarised): 20 min on 16 vCPUs (AMD EPYC).", "PBEsol single point (20 atoms, 48 k-points, spin-polarised): 19 s on 4 vCPUs (AMD EPYC).", "PBEsol DFPT permittivity and Born charges with their ground state (20 atoms, 48 k-points, 96-point k-mesh for the field's response in a reduced basis, spin-polarised): 3.7 min on 16 vCPUs (AMD EPYC).", "PBEsol single point with band energies, 2 runs (20 atoms, 180 k-points, spin-polarised): 22 s (bands at 8 k-points) and 26 s (bands at 57 k-points) on 16 vCPUs (AMD EPYC).", "Together these used 9.2 vCPU-hours."]}}